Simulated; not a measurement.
{"formula": "Fe3PdPt12", "space_group": "P4/mmm", "property": "magnetic ground state among collinear orders", "method": {"name": "r²SCAN", "program": "dft", "known_error": "On metals of V to Ni other than oxides and halides in our tests, it told rightly whether a magnet has a net moment or is an antiferromagnet in 82 of 96, made strong magnets' net moments 14% too large on average, and gave moments to 13 of 22 that have no magnetic order. Its competing phases and elements may have used any of our builds. Put on one zero, their energies agreed within 0.13 meV per atom in nine of ten, but about one magnetic run in fifty ended in another state."}, "notes": ["The moments are spins alone, and a site's is that within a sphere whose radius is about 0.4 of its atom's shortest bond.", "A label such as Fe1 counts that element's sites, in the structure's order.", "The values with spin–orbit coupling rest on a further run, with no atom moved and the spins started along c. All the others leave it out.", "Moments that are too large can reverse the polarisation's sign, as they do in iron.", "In our tests r²SCAN made most magnetic metals' net moments too large, a few by over half. A weak moment can be several times too large, and even a large one may not be real."], "caution": "Some of these results are doubtful; see the notes after them.", "structure": {"cell": {"a": 3.899, "c": 15.588}, "sites": [["Fe", "1a", 0, 0, 0], ["Fe", "2g", 0, 0, 0.2522], ["Pd", "1b", 0, 0, 0.5], ["Pt", "1c", 0.5, 0.5, 0], ["Pt", "1d", 0.5, 0.5, 0.5], ["Pt", "2h", 0.5, 0.5, 0.2472], ["Pt", "4i", 0, 0.5, 0.1239], ["Pt", "4i", 0, 0.5, 0.3699]], "relaxed_in": "r²SCAN", "starting_structure": "a calculated one from the Alexandria database"}, "values": {"magnetic_order": "ferromagnetic", "kind_of_order_is_decided_in_this_method": true, "net_moment_μB_per_formula_unit": 15.01, "magnetisation_T": 0.74, "site_moments_μB": {"Fe1": 3.59, "Fe2": 3.55, "Pd": 0.11, "Pt1": 0.4, "Pt2": 0.32, "Pt3": 0.41, "Pt4": 0.43, "Pt5": 0.36}, "spin_polarisation_at_fermi_level_percent": -4, "with_spin_orbit": {"sizes_of_spin_moments_μB": {"Fe": 3.55, "Pt": {"from": 0.27, "to": 0.4}}, "net_spin_moment_μB_per_formula_unit": 14.51}, "without_it_on_the_same_k_points": {"sizes_of_spin_moments_μB": {"Fe": 3.57, "Pt": {"from": 0.31, "to": 0.43}}, "net_spin_moment_μB_per_formula_unit": 14.97}, "list_of_orders": [{"order": "parallel spins", "energy_meV_per_magnetic_atom": 0}, {"order": "spins opposed in none of the Fe1–Fe1 pairs at 3.90 Å, all of the Fe1–Fe2 pairs at 3.93 Å and none of the Fe2–Fe2 pairs at 7.73 Å", "energy_meV_per_magnetic_atom": 11.0}, {"order": "spins opposed in half of the Fe1–Fe1 pairs at 3.90 Å, all of the Fe1–Fe2 pairs at 3.93 Å and all of the Fe2–Fe2 pairs at 7.73 Å", "energy_meV_per_magnetic_atom": 29}, {"order": "spins opposed in all of the Fe1–Fe1 pairs at 3.90 Å, none of the Fe1–Fe2 pairs at 3.93 Å and none of the Fe2–Fe2 pairs at 7.73 Å", "energy_meV_per_magnetic_atom": 53}]}, "ground_state": {"method": "r²SCAN", "program": "dft", "energy_above_hull_meV_per_atom": 0}, "notes_on_the_results": {"notes": ["By their coarse meshes of k-points, the list's energies can be several meV off.", "The polarisation is averaged over about 0.1 eV, and is negative since it favours the minority spin.", "This is the lowest state found from 16 collinear starts. The list's distances and energies, per Fe, are from rougher runs with fewer k-points, on the structure relaxed from parallel spins. With the two compared states relaxed and with the full k-points, the best other state lies 6.1 meV per Fe higher. The list leaves out further states, from +32 up."]}}